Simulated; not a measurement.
{"formula": "Ba4Pd3NbO12", "space_group": "R-3m", "property": "magnetic moments under pressure", "method": {"name": "r²SCAN, from cells of slightly less and more volume with the shape and atoms relaxed, at 0 K", "program": "dft", "known_error": "In our tests of r²SCAN on three strongly magnetic metals, the net moment's fall with pressure was within 12% of the measured one in two of them, but three times too small in YFe₂, and in 29 crystals whose d ln m/d ln V was 1 or more, another meta-GGA found no magnetic order in half, and typically differed by a factor of two in the rest."}, "notes": ["The remaining notes are on the crystal's structure and ground state.", "Without a U, r²SCAN can turn an insulating oxide or halide with moments into a metal.", "r²SCAN can give a metal moments that are too large, or that the real one lacks, and can choose the wrong order."], "caution": "Some of these results are doubtful; see the notes after them.", "values": {"log_moment_slope_with_log_volume": 0.2, "hydrostatic_bulk_modulus_GPa": 122}, "structure": {"cell": {"a": 5.772, "c": 29.357}, "sites": [["Ba", "6c", 0, 0, 0.2135], ["Ba", "6c", 0, 0, 0.3725], ["Pd", "3a", 0, 0, 0], ["Pd", "6c", 0, 0, 0.0903], ["Nb", "3b", 0, 0, 0.5], ["O", "18h", 0.1542, 0.8458, 0.956], ["O", "18h", 0.162, 0.838, 0.5385]], "relaxed_in": "r²SCAN", "starting_structure": "a guess, made by putting other elements into another crystal's structure, and relaxing or resizing it with learned potentials"}, "ground_state": {"method": "r²SCAN", "program": "dft", "energy_above_hull_meV_per_atom": 25, "magnetic_order": "ferromagnetic", "kind_of_order_is_decided_in_this_method": false}, "notes_on_the_results": {"notes": ["With 2% less and more volume (steps of 0.02 in ln V), and the shape and atoms relaxed, in the same magnetic order, the pressure changes by +2.56 and −2.30 GPa, which is a bulk modulus of 122 GPa. Each 1% of volume changes a by 0.35% and c by 0.30%.", "The integral of the spin density's size, which is 0.06 μB per atom, changes by −0.41% when squeezed and by +0.40% when stretched, so d ln m/d ln V is 0.20. The net moment doesn't change.", "Its elastic constants didn't settle whether the structure is mechanically stable, and these results are for it with its symmetry kept.", "The remaining notes are on the crystal's structure and ground state.", "The magnetic order is undecided, since the lowest states are too close to rank with confidence.", "The Pd ions lie on a symmetry axis and, by a rough count from the net moment, may have their d level partly filled, and no run started from a Jahn–Teller distortion that alternates from ion to ion. So r²SCAN could have missed a gap that needs such a distortion, or an order of the orbitals or charges.", "The ground state's Fermi level lies about 0.2 eV above a gap of about 1.3 eV, with 1 electron between them for every 20 atoms."]}, "run_times": {"this_property": ["r²SCAN relaxation in a fixed cell, 5 runs (20 atoms, 392 k-points, spin-polarised): from 30 s (2 steps) to 44 s (5 steps) on 16 vCPUs (AMD EPYC), summing to 3.0 min."]}}